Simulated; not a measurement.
{"material": "ScCu on AlGaAs₂(001)", "family": "metallic compounds on III–V and II–VI semiconductors", "design": {"semiconductor": "AlGaAs2", "face": "(001)", "contact": "ScCu"}, "name": "ScCu on AlGaAs₂(001)", "semiconductor": "AlGaAs2", "semiconductor_face": "(001)", "contact": "ScCu", "contact_structure": "relaxed from COD 1523972", "contact_space_group": "Pm-3m", "spin": "none, so any magnetic order is left out", "terminating_element": null, "segregated_element": null, "method": "Periodic cells of alternating semiconductor and contact, each with two interfaces and its own orientation of the contact, which takes the strain. The learned potential PET-MAD chose each cell's endings and arrangement. Our DFT code then relaxed all but the semiconductor's middle in r²SCAN (PAW, 480 eV). A barrier joins r²SCAN's Fermi level to the bulk's HSE06 band edges through the electrostatic potential in that middle, with spin–orbit coupling in the valence edge. It and the interface energy are means of the cell's two interfaces. The interface energy is against the bulk semiconductor and the strained contact, whose strain energy is the learned potential's, at the chemical potentials given, which are in the middle of any range that is left free, and against the pure element for any added atoms. That with no reservoir has each cell at the potentials that favour it least, of those that the two crystals allow with the difference between the two mixed elements held as given. A relaxation has settled once its forces are under 0.12 eV/Å and the next step promises under 0.03 eV, or once they are under 0.35 eV/Å and two steps have gained under 0.03 eV.", "check_against_measurements": {"summary": "This method failed its comparison with measurements on such contacts. Against 47 published barriers of cleanly laid contacts on III–V crystals, nearly all pure metals and two on an antimony-covered face, it was 0.30 eV off (root mean square), and 0.19 eV too low on average. The difference between two contacts on one crystal was 0.22 eV off, which is worse than the 0.17 eV of predicting none, though the difference between two semiconductors under one metal did beat that. These compounds, the ordered alloys and interface energies are unchecked. So these values are this method's, and aren't known to be a real contact's.", "properties": {}}, "notes": ["arsenic's chemical potential is against its layers as r²SCAN relaxed them, which lie much further apart than in grey arsenic", "every interface is clean and at 0 K; the search lets the outer 3 to 4 Å of each crystal mix, which for a reactive metal can take up most or all of the contact, as that may be only 11 Å thick", "the search is short and can miss the lowest arrangement, and the barriers have no image lowering or band bending", "the k-mesh is shifted to leave out the zone's centre, so states at a band's very edge aren't sampled; a negative barrier means that the Fermi level lies in the band, and its size is rough", "VASP supplied the band edges' small steps from the k-mesh to the true extrema, and the spin–orbit shift", "the two mixed elements' chemical potentials differ as the energies of formation of AlAs and GaAs do, or as nearly as the contact allows", "AlGaAs₂ is an ordered crystal, which stands for the alloy with equal parts", "a parent compound's calculated gap is 0.2 to 0.4 eV too narrow, so this crystal's is probably narrower than the real alloy's"], "caution": "Some of these results are doubtful; see the notes after them.", "electron_barrier_eV": 0.51, "hole_barrier_eV": 1.23, "hse06_band_gap_eV": 1.74, "interface_energy_J_per_m2": -0.48, "interface_energy_with_no_reservoir_J_per_m2": -0.02, "values_are": "means over the cells", "cells_without_a_result": 0, "barrier_standard_error_eV": 0.14, "barrier_standard_error_is": "from the difference between a cell's two interfaces", "chemical_potentials_against_the_elements_eV": {"Al": -0.79, "Ga": -0.45, "As": -0.45, "Sc": -0.29, "Cu": -0.29}, "cells": [{"contact_face": "(100)", "contact_strains_percent": [-1.9, -1.9], "area_angstrom2": 80.6, "formula": "Al20As45Cu32Ga19Sc40", "electron_barrier_eV": 0.49, "hole_barrier_eV": 1.25, "interface_energy_J_per_m2": -0.53, "rough_electron_barriers_at_the_semiconductors_upper_and_lower_faces_from_the_field_in_its_middle_eV": [0.39, 0.59], "depth_of_the_deepest_atom_whose_bonding_differs_from_the_bulks_angstrom": 4.3, "k_mesh": [4, 4, 1], "largest_force_eV_per_angstrom": 0.094, "relaxation_settled": true, "thickest_mixed_layer_angstrom": 3.8, "contact_atoms": 72, "contact_atoms_over_3.6_angstrom_from_the_semiconductors": 35, "structure_from_the_learned_potential": {"lattice_angstrom": [[4.015, 8.029, 0.0], [-8.029, 4.015, 0.0], [0.334, -3.593, 38.951]], "species": ["Cu", "Cu", "Cu", "Cu", "Cu", "Cu", "As", "Cu", "Cu", "Sc", "Sc", "Sc", "Sc", "Sc", "Sc", "Sc", "As", "As", "As", "As", "As", "Al", "Al", "Al", "Al", "Al", "As", "As", "As", "As", "As", "Ga", "Ga", "Ga", "Ga", "Ga", "As", "As", "As", "As", "As", "Al", "Al", "Al", "Al", "Al", "As", "As", "As", "As", "As", "Ga", "Ga", "Ga", "Ga", "Ga", "As", "As", "As", "As", "As", "Al", "Al", "Al", "Al", "Al", "As", "As", "As", "As", "As", "Ga", "Ga", "Ga", "Ga", "Ga", "As", "As", "As", "As", "As", "Al", "Al", "Al", "Al", "Al", "As", "As", "As", "As", "As", "Sc", "Ga", "Ga", "Ga", "Sc", "Sc", "Ga", "As", "As", "Sc", "Sc", "Sc", "Sc", "Sc", "Sc", "As", "As", "Cu", "Cu", "Cu", "Cu", "Cu", "Cu", "Cu", "Cu", "Sc", "Sc", "Sc", "Sc", "Sc", "Sc", "Sc", "Sc", "Cu", "Cu", "Cu", "Cu", "Cu", "Cu", "Cu", "Cu", "Sc", "Sc", "Sc", "Sc", "Sc", "Sc", "Sc", "Sc", "Cu", "Cu", "Cu", "Cu", "Cu", "Cu", "Cu", "Cu", "Sc", "Sc", "Sc", "Sc", "Sc", "Sc", "Sc", "Sc"], "cartesian_positions_angstrom": [[-0.887, 6.15, -14.907], [-3.845, 5.058, -14.891], [0.16, 2.636, -14.829], [-2.064, 8.566, -14.842], [-4.63, 7.855, -14.775], [-7.21, 4.002, -14.715], [-2.599, 1.848, -14.633], [2.344, 6.763, -14.549], [-1.692, 4.052, -13.9], [-5.826, 5.902, -13.246], [0.053, 8.149, -13.15], [-2.741, 6.475, -12.98], [0.703, 4.858, -12.989], [-3.653, 9.764, -12.852], [-3.999, 3.259, -12.643], [-0.826, 1.378, -12.551], [2.113, 7.028, -12.014], [-6.387, 3.952, -11.469], [-1.692, 4.27, -11.468], [-5.448, 7.739, -11.401], [-1.785, 8.27, -11.261], [-2.218, 2.064, -10.164], [2.096, 5.704, -9.955], [-1.949, 6.183, -9.876], [-6.001, 5.883, -9.903], [-2.066, 10.158, -9.783], [-0.113, 2.013, -8.679], [-4.013, 2.103, -8.49], [0.08, 6.006, -8.551], [-3.984, 5.981, -8.496], [-4.058, 10.033, -8.44], [-0.013, 3.978, -7.141], [0.04, 8.04, -7.123], [-0.045, 0.072, -7.124], [-4.018, 7.997, -7.06], [-3.984, 4.049, -7.011], [-6.05, 4.025, -5.689], [1.988, 4.0, -5.685], [2.006, 8.044, -5.669], [-1.971, 4.012, -5.655], [-1.979, 8.022, -5.693], [-2.007, 10.037, -4.256], [-6.022, 6.022, -4.256], [2.007, 6.022, -4.256], [-2.007, 2.007, -4.256], [-2.007, 6.022, -4.256], [0.0, 10.037, -2.844], [-4.015, 6.022, -2.844], [-4.015, 10.037, -2.844], [0.0, 2.007, -2.844], [0.0, 6.022, -2.844], [-4.015, 4.015, -1.422], [-4.015, 8.029, -1.422], [0.0, 0.0, -1.422], [0.0, 4.015, -1.422], [0.0, 8.029, -1.422], [-6.022, 4.015, 0.0], [2.007, 4.015, 0.0], [2.007, 8.029, 0.0], [-2.007, 4.015, 0.0], [-2.007, 8.029, 0.0], [-2.007, 10.037, 1.411], [-6.022, 6.022, 1.411], [2.007, 6.022, 1.411], [-2.007, 2.007, 1.411], [-2.007, 6.022, 1.411], [0.0, 10.037, 2.822], [-4.015, 6.022, 2.822], [-4.015, 10.037, 2.822], [0.0, 2.007, 2.822], [0.0, 6.022, 2.822], [-4.015, 4.015, 4.245], [-4.015, 8.029, 4.245], [0.0, 0.0, 4.245], [0.0, 4.015, 4.245], [0.0, 8.029, 4.245], [-6.014, 4.025, 5.697], [2.014, 4.054, 5.676], [1.995, 8.053, 5.686], [-2.008, 3.994, 5.703], [-2.002, 7.947, 5.666], [-6.026, 6.088, 7.053], [-1.969, 9.955, 6.996], [1.94, 6.058, 7.069], [-2.078, 1.998, 7.132], [-1.972, 5.974, 7.145], [-3.987, 10.258, 8.446], [-3.994, 6.131, 8.63], [-0.038, 1.934, 8.614], [0.005, 5.932, 8.632], [-0.089, 10.012, 8.6], [-6.052, 4.085, 9.18], [-3.052, 4.033, 9.748], [-3.079, 8.377, 9.771], [-0.44, 3.802, 10.273], [2.138, 5.494, 10.266], [-0.364, 7.932, 10.437], [-1.002, 0.256, 10.336], [-1.765, 6.044, 12.071], [-5.037, 4.228, 11.637], [-4.236, 6.791, 11.707], [-2.808, 10.271, 12.035], [0.738, 1.585, 12.269], [-2.616, 3.185, 12.472], [0.328, 4.7, 12.9], [2.026, 7.839, 12.688], [-5.067, 9.229, 12.887], [-0.563, 9.03, 12.905], [-4.55, 4.848, 14.006], [-2.01, 5.294, 14.295], [0.934, 9.206, 14.709], [-5.625, 7.168, 14.213], [-3.862, 11.559, 14.373], [-0.749, 2.202, 14.353], [-2.727, 7.835, 14.015], [1.598, 6.401, 14.799], [-6.601, 5.322, 15.814], [-1.472, 10.386, 15.247], [-2.565, 3.38, 15.994], [2.547, 8.31, 16.433], [-4.414, 9.208, 15.764], [-3.656, 6.259, 16.157], [-0.657, 7.267, 15.715], [0.373, 4.261, 15.955], [-5.684, 7.409, 17.593], [-4.695, 4.059, 17.533], [-1.482, 5.256, 17.668], [-0.519, 2.462, 17.669], [-3.209, 11.106, 17.339], [-2.439, 8.499, 17.465], [0.152, 9.446, 17.32], [1.443, 6.122, 17.552], [-6.585, 5.248, 19.099], [-1.548, 10.277, 19.32], [-2.61, 3.26, 19.214], [2.481, 8.338, 19.4], [-4.542, 9.352, 19.162], [-3.54, 6.32, 19.274], [-0.505, 7.356, 19.062], [0.45, 4.303, 19.342], [-5.622, 7.127, 20.838], [-4.709, 4.392, 20.886], [-1.437, 5.532, 20.946], [-0.33, 2.219, 20.977], [-3.483, 11.442, 20.994], [-2.344, 8.177, 20.957], [0.357, 9.038, 21.053], [1.277, 6.415, 20.855], [-6.52, 5.286, 22.759], [-1.526, 10.304, 22.527], [-2.538, 3.285, 22.305], [2.495, 8.302, 22.507], [-4.52, 9.23, 22.368], [-3.555, 6.294, 22.569], [-0.592, 7.267, 22.992], [0.54, 4.334, 22.521]]}, "structure_relaxed_in_r2scan": {"lattice_angstrom": [[4.015, 8.029, 0.0], [-8.029, 4.015, 0.0], [0.331, -3.573, 38.901]], "species": ["Cu", "Cu", "Cu", "Cu", "Cu", "Cu", "As", "Cu", "Cu", "Sc", "Sc", "Sc", "Sc", "Sc", "Sc", "Sc", "As", "As", "As", "As", "As", "Al", "Al", "Al", "Al", "Al", "As", "As", "As", "As", "As", "Ga", "Ga", "Ga", "Ga", "Ga", "As", "As", "As", "As", "As", "Al", "Al", "Al", "Al", "Al", "As", "As", "As", "As", "As", "Ga", "Ga", "Ga", "Ga", "Ga", "As", "As", "As", "As", "As", "Al", "Al", "Al", "Al", "Al", "As", "As", "As", "As", "As", "Ga", "Ga", "Ga", "Ga", "Ga", "As", "As", "As", "As", "As", "Al", "Al", "Al", "Al", "Al", "As", "As", "As", "As", "As", "Sc", "Ga", "Ga", "Ga", "Sc", "Sc", "Ga", "As", "As", "Sc", "Sc", "Sc", "Sc", "Sc", "Sc", "As", "As", "Cu", "Cu", "Cu", "Cu", "Cu", "Cu", "Cu", "Cu", "Sc", "Sc", "Sc", "Sc", "Sc", "Sc", "Sc", "Sc", "Cu", "Cu", "Cu", "Cu", "Cu", "Cu", "Cu", "Cu", "Sc", "Sc", "Sc", "Sc", "Sc", "Sc", "Sc", "Sc", "Cu", "Cu", "Cu", "Cu", "Cu", "Cu", "Cu", "Cu", "Sc", "Sc", "Sc", "Sc", "Sc", "Sc", "Sc", "Sc"], "cartesian_positions_angstrom": [[-0.887, 6.128, -14.875], [-3.898, 5.046, -14.854], [0.122, 2.637, -14.826], [-2.052, 8.567, -14.862], [-4.591, 7.83, -14.786], [-7.18, 3.976, -14.72], [-2.591, 1.844, -14.63], [2.371, 6.723, -14.512], [-1.718, 4.05, -13.87], [-5.845, 5.953, -13.265], [0.038, 8.121, -13.175], [-2.744, 6.488, -12.992], [0.679, 4.845, -12.969], [-3.591, 9.778, -12.886], [-4.077, 3.269, -12.754], [-0.822, 1.309, -12.592], [2.122, 7.005, -12.022], [-6.364, 3.983, -11.433], [-1.737, 4.24, -11.455], [-5.46, 7.732, -11.353], [-1.787, 8.256, -11.234], [-2.197, 2.086, -10.162], [2.085, 5.722, -9.965], [-1.96, 6.156, -9.897], [-6.008, 5.882, -9.873], [-2.059, 10.159, -9.793], [-0.109, 2.01, -8.632], [-4.007, 2.089, -8.49], [0.066, 6.004, -8.542], [-3.982, 5.977, -8.476], [-4.06, 10.039, -8.439], [-0.01, 3.981, -7.134], [0.033, 8.036, -7.13], [-0.038, 0.059, -7.11], [-4.016, 8.001, -7.066], [-3.98, 4.032, -7.014], [-6.045, 4.024, -5.674], [1.993, 4.005, -5.674], [2.001, 8.041, -5.661], [-1.97, 4.012, -5.643], [-1.982, 8.024, -5.686], [-2.007, 10.037, -4.256], [-6.022, 6.022, -4.256], [2.007, 6.022, -4.256], [-2.007, 2.007, -4.256], [-2.007, 6.022, -4.256], [0.0, 10.037, -2.844], [-4.015, 6.022, -2.844], [-4.015, 10.037, -2.844], [0.0, 2.007, -2.844], [0.0, 6.022, -2.844], [-4.015, 4.015, -1.422], [-4.015, 8.029, -1.422], [0.0, 0.0, -1.422], [0.0, 4.015, -1.422], [0.0, 8.029, -1.422], [-6.022, 4.015, 0.0], [2.007, 4.015, 0.0], [2.007, 8.029, 0.0], [-2.007, 4.015, 0.0], [-2.007, 8.029, 0.0], [-2.007, 10.037, 1.411], [-6.022, 6.022, 1.411], [2.007, 6.022, 1.411], [-2.007, 2.007, 1.411], [-2.007, 6.022, 1.411], [0.0, 10.037, 2.822], [-4.015, 6.022, 2.822], [-4.015, 10.037, 2.822], [0.0, 2.007, 2.822], [0.0, 6.022, 2.822], [-4.015, 4.015, 4.245], [-4.015, 8.029, 4.245], [0.0, 0.0, 4.245], [0.0, 4.015, 4.245], [0.0, 8.029, 4.245], [-6.014, 4.025, 5.69], [2.01, 4.069, 5.661], [1.991, 8.054, 5.671], [-1.997, 4.002, 5.68], [-1.994, 7.952, 5.652], [-6.016, 6.108, 7.051], [-1.954, 9.949, 7.007], [1.934, 6.069, 7.087], [-2.059, 2.008, 7.126], [-1.95, 5.98, 7.147], [-3.989, 10.243, 8.405], [-3.978, 6.131, 8.574], [-0.031, 1.943, 8.587], [0.021, 5.903, 8.65], [-0.053, 10.043, 8.579], [-6.071, 4.085, 9.179], [-3.047, 4.077, 9.77], [-3.165, 8.359, 9.758], [-0.418, 3.744, 10.334], [2.169, 5.508, 10.342], [-0.37, 7.968, 10.44], [-0.982, 0.31, 10.339], [-1.715, 6.024, 12.047], [-5.03, 4.253, 11.587], [-4.184, 6.826, 11.764], [-2.797, 10.287, 11.976], [0.776, 1.59, 12.35], [-2.605, 3.197, 12.465], [0.355, 4.681, 12.938], [2.027, 7.91, 12.732], [-5.028, 9.319, 12.971], [-0.607, 9.087, 12.898], [-4.581, 4.841, 13.961], [-2.007, 5.347, 14.287], [0.868, 9.215, 14.712], [-5.569, 7.193, 14.162], [-3.858, 11.5, 14.362], [-0.808, 2.107, 14.386], [-2.726, 7.914, 14.03], [1.57, 6.376, 14.791], [-6.619, 5.324, 15.783], [-1.497, 10.374, 15.338], [-2.574, 3.38, 15.968], [2.514, 8.285, 16.406], [-4.459, 9.196, 15.843], [-3.693, 6.249, 16.095], [-0.658, 7.243, 15.756], [0.37, 4.232, 15.947], [-5.693, 7.372, 17.661], [-4.708, 4.088, 17.536], [-1.485, 5.293, 17.613], [-0.528, 2.417, 17.579], [-3.242, 11.119, 17.317], [-2.449, 8.461, 17.463], [0.16, 9.427, 17.313], [1.395, 6.108, 17.546], [-6.626, 5.231, 19.121], [-1.567, 10.277, 19.269], [-2.616, 3.242, 19.167], [2.459, 8.351, 19.367], [-4.568, 9.347, 19.179], [-3.552, 6.298, 19.205], [-0.514, 7.346, 19.116], [0.39, 4.276, 19.318], [-5.621, 7.167, 20.744], [-4.673, 4.377, 20.84], [-1.486, 5.481, 20.949], [-0.354, 2.222, 21.008], [-3.539, 11.412, 21.013], [-2.402, 8.191, 20.939], [0.352, 9.082, 21.036], [1.335, 6.377, 20.803], [-6.524, 5.293, 22.68], [-1.554, 10.309, 22.476], [-2.537, 3.285, 22.282], [2.474, 8.319, 22.463], [-4.537, 9.216, 22.396], [-3.576, 6.303, 22.53], [-0.607, 7.26, 22.866], [0.534, 4.32, 22.487]]}}, {"contact_face": "(111)", "contact_strains_percent": [5.2, 1.3], "area_angstrom2": 96.7, "formula": "Al24As54Cu30Ga24Sc38", "electron_barrier_eV": 0.52, "hole_barrier_eV": 1.22, "interface_energy_J_per_m2": -0.42, "rough_electron_barriers_at_the_semiconductors_upper_and_lower_faces_from_the_field_in_its_middle_eV": [0.79, 0.26], "k_mesh": [4, 2, 1], "largest_force_eV_per_angstrom": 0.043, "relaxation_settled": true, "thickest_mixed_layer_angstrom": 3.6, "contact_atoms": 68, "contact_atoms_over_3.6_angstrom_from_the_semiconductors": 31, "structure_from_the_learned_potential": {"lattice_angstrom": [[-8.029, 0.0, 0.0], [-4.015, -12.044, 0.0], [-0.068, -2.278, 36.627]], "species": ["Cu", "Cu", "Cu", "Cu", "Cu", "Sc", "Sc", "Sc", "Sc", "Sc", "Cu", "Cu", "Cu", "Cu", "Cu", "Sc", "Sc", "Sc", "Sc", "As", "Sc", "As", "As", "As", "As", "As", "Al", "Al", "Al", "Al", "Al", "Al", "Sc", "As", "As", "As", "As", "As", "As", "Ga", "Ga", "Ga", "Ga", "Ga", "Ga", "As", "As", "As", "As", "As", "As", "Al", "Al", "Al", "Al", "Al", "Al", "As", "As", "As", "As", "As", "As", "Ga", "Ga", "Ga", "Ga", "Ga", "Ga", "As", "As", "As", "As", "As", "As", "Al", "Al", "Al", "Al", "Al", "Al", "As", "As", "As", "As", "As", "As", "Ga", "Ga", "Ga", "Ga", "Ga", "Ga", "As", "As", "As", "As", "As", "As", "Al", "Al", "Al", "Al", "Al", "Al", "As", "As", "As", "As", "As", "As", "Ga", "Ga", "Ga", "Ga", "Ga", "Sc", "Sc", "Sc", "Sc", "As", "Ga", "As", "As", "As", "As", "Sc", "Sc", "Sc", "Cu", "As", "Cu", "Cu", "Cu", "Cu", "Sc", "Sc", "Sc", "Sc", "Sc", "Cu", "Cu", "Cu", "Cu", "Cu", "Sc", "Sc", "Sc", "Sc", "Sc", "Cu", "Cu", "Cu", "Cu", "Cu", "Sc", "Sc", "Sc", "Sc", "Sc", "Cu", "Cu", "Cu", "Cu", "Cu", "Sc", "Sc", "Sc", "Sc", "Sc"], "cartesian_positions_angstrom": [[-8.066, -0.026, -15.342], [-4.067, -7.428, -15.279], [-3.914, -2.709, -15.209], [-7.868, -10.014, -15.147], [-7.972, -5.244, -15.034], [-1.156, -2.668, -14.804], [-5.338, -0.325, -14.546], [-9.317, -7.671, -14.548], [-5.261, -4.992, -14.394], [-5.176, -9.755, -14.435], [-2.49, -0.117, -13.878], [-6.572, -7.475, -13.759], [-10.515, -10.02, -13.756], [-6.544, -2.792, -13.691], [-2.296, -4.842, -13.572], [-8.071, -0.658, -12.691], [-3.794, -6.978, -12.543], [-3.593, -2.279, -12.475], [-7.805, -10.182, -12.426], [-8.72, -3.332, -12.25], [-8.234, -6.013, -11.971], [-9.82, -8.517, -11.809], [-5.667, -0.314, -11.642], [-5.432, -4.314, -11.542], [-5.994, -8.119, -11.441], [-2.122, -0.032, -11.307], [-2.799, -4.714, -10.954], [-9.968, -10.401, -10.124], [-5.896, -2.234, -10.017], [-2.046, -2.259, -9.968], [-5.986, -10.068, -9.892], [-5.9, -6.158, -9.871], [-10.236, -7.336, -9.46], [-8.082, -5.972, -8.735], [-7.983, -2.048, -8.665], [-3.902, -10.015, -8.609], [-8.055, -10.03, -8.566], [-4.031, -5.914, -8.369], [-4.003, -1.991, -8.468], [-8.046, -4.002, -7.167], [-7.983, -0.047, -7.152], [-7.989, -7.97, -7.179], [-8.042, -12.032, -7.076], [-4.026, -8.005, -7.014], [-4.055, -3.904, -6.964], [-9.986, -8.02, -5.699], [-1.985, -4.017, -5.679], [-6.049, -8.041, -5.688], [-6.092, -4.018, -5.66], [-10.042, -12.039, -5.677], [-5.991, -12.034, -5.72], [-10.037, -10.037, -4.256], [-2.007, -6.022, -4.256], [-6.022, -10.037, -4.256], [-6.022, -6.022, -4.256], [-6.022, -2.007, -4.256], [-2.007, -2.007, -4.256], [-8.029, -10.037, -2.844], [-8.029, -6.022, -2.844], [-4.015, -10.037, -2.844], [-4.015, -6.022, -2.844], [-4.015, -2.007, -2.844], [-8.029, -2.007, -2.844], [-8.029, -8.029, -1.422], [-8.029, -4.015, -1.422], [-4.015, -8.029, -1.422], [-4.015, -4.015, -1.422], [-8.029, -12.044, -1.422], [0.0, 0.0, -1.422], [-10.037, -8.029, 0.0], [-2.007, -4.015, 0.0], [-6.022, -8.029, 0.0], [-6.022, -4.015, 0.0], [-10.037, -12.044, 0.0], [-6.022, -12.044, 0.0], [-10.037, -10.037, 1.411], [-2.007, -6.022, 1.411], [-6.022, -10.037, 1.411], [-6.022, -6.022, 1.411], [-6.022, -2.007, 1.411], [-2.007, -2.007, 1.411], [-8.029, -10.037, 2.822], [-8.029, -6.022, 2.822], [-4.015, -10.037, 2.822], [-4.015, -6.022, 2.822], [-4.015, -2.007, 2.822], [-8.029, -2.007, 2.822], [-8.029, -8.029, 4.245], [-8.029, -4.015, 4.245], [-4.015, -8.029, 4.245], [-4.015, -4.015, 4.245], [-8.029, -12.044, 4.245], [0.0, 0.0, 4.245], [-10.048, -8.011, 5.632], [-1.996, -3.969, 5.682], [-6.0, -8.05, 5.672], [-6.034, -4.055, 5.676], [-10.053, -12.093, 5.7], [-6.002, -12.034, 5.715], [-2.068, -6.006, 7.017], [-10.064, -10.014, 7.01], [-6.082, -6.065, 7.07], [-5.992, -10.016, 7.118], [-6.091, -2.088, 7.122], [-1.899, -1.979, 7.147], [-3.997, -2.183, 8.455], [-8.06, -9.868, 8.425], [-8.151, -5.984, 8.477], [-3.973, -9.921, 8.554], [-4.0, -6.008, 8.62], [-8.001, -2.11, 8.783], [-8.279, -12.011, 9.422], [-11.167, -11.96, 9.521], [-2.619, -4.07, 9.793], [-3.166, -8.019, 9.939], [-8.58, -7.923, 10.129], [-6.312, -5.985, 10.284], [-5.476, -1.873, 10.814], [-9.181, -10.536, 11.465], [-8.736, -2.701, 11.526], [-4.658, -7.351, 11.92], [-8.749, -5.58, 11.952], [-7.377, -0.267, 12.062], [-6.443, -4.026, 12.113], [-3.245, -2.314, 12.166], [-6.666, -10.605, 12.215], [-7.415, -7.946, 12.717], [-3.817, -4.907, 12.687], [-4.249, -9.787, 12.867], [-3.687, -0.392, 13.515], [-9.62, -9.462, 13.91], [-1.114, -0.174, 13.948], [-5.108, -2.684, 13.962], [-9.458, -5.014, 14.132], [-5.329, -7.467, 14.298], [-6.403, -0.129, 14.606], [-6.7, -4.897, 14.694], [-2.532, -2.592, 14.823], [-2.682, -7.211, 14.84], [-6.877, -10.082, 14.874], [-4.018, -4.927, 15.492], [-7.892, -7.225, 15.629], [-4.169, -9.704, 15.675], [-7.912, -2.431, 15.628], [-3.958, -0.349, 15.974], [-5.314, -2.618, 16.662], [-1.167, -0.139, 16.653], [-9.443, -9.744, 16.688], [-5.384, -7.4, 16.776], [-9.309, -4.928, 16.68], [-6.522, -0.199, 17.418], [-6.742, -9.777, 17.577], [-2.656, -7.429, 17.635], [-6.663, -4.992, 17.519], [-2.668, -2.412, 17.536], [-3.94, -4.996, 18.474], [-8.003, -2.575, 18.464], [-3.951, -0.071, 18.552], [-4.026, -9.802, 18.532], [-8.044, -7.348, 18.55], [-5.32, -2.551, 19.346], [-1.298, -0.2, 19.476], [-9.375, -9.694, 19.352], [-5.28, -7.383, 19.485], [-9.313, -4.973, 19.244], [-2.676, -7.444, 20.384], [-6.569, -4.968, 20.236], [-2.687, -2.528, 20.237], [-6.648, -0.171, 20.209], [-6.7, -9.706, 20.305]]}, "structure_relaxed_in_r2scan": {"lattice_angstrom": [[-8.029, 0.0, 0.0], [-4.015, -12.044, 0.0], [-0.091, -2.326, 36.62]], "species": ["Cu", "Cu", "Cu", "Cu", "Cu", "Sc", "Sc", "Sc", "Sc", "Sc", "Cu", "Cu", "Cu", "Cu", "Cu", "Sc", "Sc", "Sc", "Sc", "As", "Sc", "As", "As", "As", "As", "As", "Al", "Al", "Al", "Al", "Al", "Al", "Sc", "As", "As", "As", "As", "As", "As", "Ga", "Ga", "Ga", "Ga", "Ga", "Ga", "As", "As", "As", "As", "As", "As", "Al", "Al", "Al", "Al", "Al", "Al", "As", "As", "As", "As", "As", "As", "Ga", "Ga", "Ga", "Ga", "Ga", "Ga", "As", "As", "As", "As", "As", "As", "Al", "Al", "Al", "Al", "Al", "Al", "As", "As", "As", "As", "As", "As", "Ga", "Ga", "Ga", "Ga", "Ga", "Ga", "As", "As", "As", "As", "As", "As", "Al", "Al", "Al", "Al", "Al", "Al", "As", "As", "As", "As", "As", "As", "Ga", "Ga", "Ga", "Ga", "Ga", "Sc", "Sc", "Sc", "Sc", "As", "Ga", "As", "As", "As", "As", "Sc", "Sc", "Sc", "Cu", "As", "Cu", "Cu", "Cu", "Cu", "Sc", "Sc", "Sc", "Sc", "Sc", "Cu", "Cu", "Cu", "Cu", "Cu", "Sc", "Sc", "Sc", "Sc", "Sc", "Cu", "Cu", "Cu", "Cu", "Cu", "Sc", "Sc", "Sc", "Sc", "Sc", "Cu", "Cu", "Cu", "Cu", "Cu", "Sc", "Sc", "Sc", "Sc", "Sc"], "cartesian_positions_angstrom": [[-8.079, 0.011, -15.32], [-4.066, -7.499, -15.265], [-3.911, -2.743, -15.218], [-7.888, -10.025, -15.099], [-7.954, -5.244, -14.991], [-1.174, -2.645, -14.777], [-5.353, -0.278, -14.546], [-9.261, -7.629, -14.56], [-5.228, -4.997, -14.403], [-5.208, -9.77, -14.474], [-2.492, -0.109, -13.861], [-6.532, -7.445, -13.772], [-10.52, -9.897, -13.78], [-6.623, -2.877, -13.626], [-2.282, -4.856, -13.571], [-8.082, -0.619, -12.696], [-3.766, -7.078, -12.623], [-3.647, -2.271, -12.533], [-7.828, -10.201, -12.446], [-8.784, -3.276, -12.206], [-8.171, -5.964, -12.023], [-9.719, -8.433, -11.759], [-5.688, -0.271, -11.606], [-5.556, -4.264, -11.551], [-6.001, -8.101, -11.453], [-2.165, -0.032, -11.283], [-2.924, -4.723, -11.104], [-9.939, -10.342, -10.117], [-5.892, -2.21, -10.018], [-2.015, -2.258, -10.042], [-5.971, -10.053, -9.91], [-5.878, -6.152, -9.915], [-10.297, -7.219, -9.495], [-8.065, -5.996, -8.718], [-7.987, -2.053, -8.654], [-3.894, -10.017, -8.603], [-8.027, -10.049, -8.544], [-4.099, -5.924, -8.309], [-3.97, -2.018, -8.476], [-8.044, -4.023, -7.186], [-7.982, -0.054, -7.16], [-8.011, -7.988, -7.181], [-8.027, -12.053, -7.084], [-4.031, -8.028, -7.008], [-4.055, -3.902, -6.95], [-9.998, -8.028, -5.681], [-1.978, -4.016, -5.672], [-6.064, -8.045, -5.677], [-6.1, -4.014, -5.65], [-10.035, -12.043, -5.676], [-5.985, -12.039, -5.709], [-10.037, -10.037, -4.256], [-2.007, -6.022, -4.256], [-6.022, -10.037, -4.256], [-6.022, -6.022, -4.256], [-6.022, -2.007, -4.256], [-2.007, -2.007, -4.256], [-8.029, -10.037, -2.844], [-8.029, -6.022, -2.844], [-4.015, -10.037, -2.844], [-4.015, -6.022, -2.844], [-4.015, -2.007, -2.844], [-8.029, -2.007, -2.844], [-8.029, -8.029, -1.422], [-8.029, -4.015, -1.422], [-4.015, -8.029, -1.422], [-4.015, -4.015, -1.422], [-8.029, -12.044, -1.422], [0.0, 0.0, -1.422], [-10.037, -8.029, 0.0], [-2.007, -4.015, 0.0], [-6.022, -8.029, 0.0], [-6.022, -4.015, 0.0], [-10.037, -12.044, 0.0], [-6.022, -12.044, 0.0], [-10.037, -10.037, 1.411], [-2.007, -6.022, 1.411], [-6.022, -10.037, 1.411], [-6.022, -6.022, 1.411], [-6.022, -2.007, 1.411], [-2.007, -2.007, 1.411], [-8.029, -10.037, 2.822], [-8.029, -6.022, 2.822], [-4.015, -10.037, 2.822], [-4.015, -6.022, 2.822], [-4.015, -2.007, 2.822], [-8.029, -2.007, 2.822], [-8.029, -8.029, 4.245], [-8.029, -4.015, 4.245], [-4.015, -8.029, 4.245], [-4.015, -4.015, 4.245], [-8.029, -12.044, 4.245], [0.0, 0.0, 4.245], [-10.05, -8.009, 5.625], [-1.998, -3.964, 5.675], [-6.005, -8.057, 5.65], [-6.036, -4.054, 5.663], [-10.052, -12.095, 5.679], [-6.008, -12.029, 5.691], [-2.038, -6.002, 7.032], [-10.065, -10.025, 7.013], [-6.066, -6.076, 7.065], [-5.998, -10.021, 7.12], [-6.087, -2.087, 7.125], [-1.93, -1.962, 7.148], [-4.018, -2.168, 8.449], [-8.068, -9.86, 8.404], [-8.114, -6.002, 8.483], [-3.976, -9.918, 8.524], [-3.995, -5.957, 8.583], [-8.009, -2.101, 8.725], [-8.261, -12.001, 9.468], [-11.149, -11.961, 9.517], [-2.617, -3.997, 9.781], [-3.17, -7.976, 9.911], [-8.566, -7.932, 10.129], [-6.248, -5.937, 10.281], [-5.416, -1.81, 10.932], [-9.11, -10.482, 11.465], [-8.682, -2.651, 11.463], [-4.721, -7.411, 11.881], [-8.64, -5.529, 11.972], [-7.365, -0.199, 12.055], [-6.44, -4.008, 12.124], [-3.179, -2.378, 12.154], [-6.619, -10.626, 12.258], [-7.422, -7.95, 12.722], [-3.818, -4.959, 12.726], [-4.216, -9.774, 12.964], [-3.676, -0.432, 13.512], [-9.593, -9.496, 13.929], [-1.136, -0.176, 13.903], [-5.006, -2.685, 13.966], [-9.479, -5.066, 14.117], [-5.288, -7.395, 14.299], [-6.439, -0.206, 14.624], [-6.689, -4.863, 14.721], [-2.476, -2.588, 14.813], [-2.658, -7.269, 14.936], [-6.9, -10.06, 14.88], [-3.975, -4.932, 15.386], [-7.815, -7.202, 15.596], [-4.3, -9.565, 15.737], [-7.894, -2.427, 15.786], [-3.972, -0.38, 15.978], [-5.246, -2.668, 16.655], [-1.167, -0.093, 16.655], [-9.49, -9.843, 16.716], [-5.388, -7.318, 16.778], [-9.348, -4.914, 16.684], [-6.498, -0.372, 17.409], [-6.759, -9.758, 17.539], [-2.692, -7.508, 17.691], [-6.754, -4.969, 17.558], [-2.614, -2.38, 17.525], [-3.959, -4.992, 18.518], [-7.979, -2.57, 18.496], [-3.961, -0.069, 18.548], [-4.019, -9.79, 18.542], [-8.054, -7.347, 18.508], [-5.334, -2.491, 19.323], [-1.301, -0.231, 19.476], [-9.31, -9.629, 19.328], [-5.229, -7.336, 19.481], [-9.294, -4.942, 19.249], [-2.659, -7.451, 20.391], [-6.576, -4.975, 20.267], [-2.71, -2.571, 20.256], [-6.673, -0.146, 20.224], [-6.69, -9.708, 20.291]]}}], "notes_on_the_results": {"notes": ["in cells 1 and 2 the two interfaces together are rich in the semiconductor's anions, as the search could choose among a face's endings and add atoms; a real contact with fewer to draw on could have another barrier", "in all of its cells the two crystals have mixed, so the interface isn't abrupt: the barrier there is that of the mixed layer found, and not of the contact's own crystal and face, and the interface energy includes the heat of that reaction, as far as this thin cell and short search let it go", "the search could add or remove atoms at the chemical potentials given, as if from a reservoir, and the interface energy includes what that gained; had the two crystals been their only source, with pure elements left over or the alloy's proportions shifted, the same cells would give −0.02 J/m², or less if those elements reacted in turn", "along (001) this ordered alloy is a stack of pure planes, and the search tried only three of each face's four endings, so which parent compound's layer meets the contact, and a surplus of up to a plane, may come from that limit or from only a slight preference"]}, "run_times": ["structure search with the learned potential PET-MAD, 2 runs (156 to 170 atoms): 653 to 888 s each on 16 vCPUs (AMD EPYC).", "r²SCAN relaxation in our DFT code, 2 runs (156 to 170 atoms): 227 to 306 s each on 16 vCPUs (AMD EPYC, Intel Xeon).", "r²SCAN single point in our DFT code (156 atoms): 552 s on 60 vCPUs (AMD EPYC).", "r²SCAN single point in our DFT code (170 atoms): 81 s on 60 vCPUs (AMD EPYC)."]}